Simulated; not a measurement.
{"formula": "Sc2Rh5InB2", "space_group": "P4/mbm", "property": "electric field gradients and quadrupole couplings", "method": {"name": "r²SCAN", "program": "dft", "known_error": "In our tests on 74 crystals, 83 quadrupole couplings of various elements lay typically 10% from the measured ones, and within 25% four times in five, though small ones can be far off."}, "notes": ["The gradients are for atoms at rest. Vzz is the tensor's principal value of largest size. A coupling is the size of eQVzz/h, for the isotope's tabulated quadrupole moment Q (Stone, IAEA, INDC(NDS)-0833, 2021). A site's number counts its element's sites in the structure's order.", "Spin–orbit coupling is left out, which can move the gradients at and beside In. In our tests it moved some heavy elements' by next to nothing, and Bi's in Bi₂Se₃ by over half."], "caution": "Some of these results are doubtful; see the notes after them.", "structure": {"cell": {"a": 9.412, "c": 3.117}, "sites": [["Sc", "4g", 0.1746, 0.6746, 0], ["Rh", "2c", 0, 0.5, 0.5], ["Rh", "8j", 0.0716, 0.2241, 0.5], ["In", "2a", 0, 0, 0], ["B", "4g", 0.3773, 0.8773, 0]], "relaxed_in": "r²SCAN", "starting_structure": "a calculated one from the Alexandria database"}, "values": {"sites": {"Sc": {"Vzz_1e21_V_per_m2": -1.29, "asymmetry": 0.68, "isotope": "45Sc", "quadrupole_coupling_size_MHz": 6.87, "highest_NQR_line_MHz": 1.4}, "Rh1": {"Vzz_1e21_V_per_m2": -8.54, "asymmetry": 0.37}, "Rh2": {"Vzz_1e21_V_per_m2": -3.98, "asymmetry": 0.46}, "In": {"Vzz_1e21_V_per_m2": 8.12, "asymmetry": 0.0, "Vzz_axis": "along c", "isotope": "115In", "quadrupole_coupling_size_MHz": 151, "highest_NQR_line_MHz": 25.2}, "B": {"Vzz_1e21_V_per_m2": -0.43, "asymmetry": 0.94, "isotope": "11B", "quadrupole_coupling_size_MHz": 0.423, "highest_NQR_line_MHz": 0.24}}}, "ground_state": {"method": "r²SCAN", "program": "dft", "energy_above_hull_meV_per_atom": 0, "magnetic_order": "none"}, "notes_on_the_results": {"notes": ["By Löwdin's projections, In's p orbital along the axis of Vzz holds 0.69 electrons, and the two across it 0.88 each on average. These counts move charge from anions to cations, so they compare only between sites with like neighbours, and to about 0.03 electron. In our tests an imbalance of under 0.2 electron followed the gradient poorly.", "At Sc, Rh1, Rh2 and B, a coarser mesh of k-points may change the gradient by up to a quarter, or by 0.04 × 10²¹ V/m² where it is small.", "Where the asymmetry is near 1, Vzz's sign and axis say little."]}, "run_times": {"this_property": ["r²SCAN single point with electric field gradients, 2 runs (20 atoms): 16 s (324 k-points) and 20 s (650 k-points) on 16 vCPUs (Intel Xeon).", "r²SCAN single point (20 atoms, 324 k-points): 12 s on 16 vCPUs (AMD EPYC).", "Together these used 13 vCPU-minutes."]}}